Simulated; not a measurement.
{"reaction": "[ZrF₆]²⁻ + F⁻ ⇌ [ZrF₇]³⁻", "what": "Binding of F⁻, to give Zr(IV) with 7 × fluoride, at a net charge of −3", "ligand": {"name": "fluoride", "as_a_neutral_molecule": "HF", "SMILES_without_its_movable_protons,_and_with_its_donors_numbered": "[F-:1]"}, "about": "An equilibrium in water at 25 °C and infinite dilution, of the sort that decides what wet etches, cleans and polishes dissolve and keep in solution. A complex here has one central atom, and is given in its lowest form found, with whatever number of bound waters that has. Ions and ligands are crossed to fill series, so many of these species would really precipitate, polymerise or react further, or form too slowly to be seen, and none of that is considered.", "series": ["Binding of F⁻, to give M(IV) with 7 × fluoride, at a net charge of −3", "Binding of L, with a charge of −1, to give Zr(IV) with 7 × L, at a net charge of −3", "Binding of F⁻, to give Zr(IV) with n × fluoride, at a net charge of +4 − n"], "method": {"solvent": "There are two models of the water, both inside a continuum. The fuller one gives each solute 12 explicit outer waters, beyond any that are bound to its centre. The other has no outer waters. The continuum has no hydrogen bonds, and hydrates small or highly charged ions too weakly, so without outer waters a reaction that neutralises charge is often too favourable by many powers of ten.", "structures": "The learned potential OrbMol-v2, with a cheap continuum and corrections from DFT, searched the number of bound waters, the donors, the protons' places, the shape and the conformation. The lowest forms were then relaxed in B3LYP-D4 by PySCF, in C-PCM water with SMD's radii, with def2-SVP on H to F, def2-TZVP on heavier atoms (less the main groups' f functions), and diffuse functions on N, chalcogens and halogens. They were ranked by their free energy in ωB97M-V, the main method, less 8 kJ/mol for each bound water, which is our estimate of its gain from outer waters. The lowest was given outer waters, as were any close second and any likely form with one or two more bound waters, which may last only among outer ones. The lowest of those was then taken, by that method and the potential's vibrations, or by DFT's own where those were in doubt. It's used in every method. The model with no outer waters uses the form from which that cluster was begun, which needn't be its own lowest. Except under its clusters, a species is described below as it is with no outer waters.", "outer_waters": "The learned potential searched about 250 arrangements of the outer waters on that form, and B3LYP-D4 relaxed the whole of the likeliest cluster in which the solute keeps its protons and ligands. Its vibrations are from one-sided differences of DFT's forces, less the potential's estimate of their anharmonic error. A solute X has the chemical potential of X(H₂O)₁₂, less that of (H₂O)₁₂ at a twelfth of the liquid's concentration. One minimum so stands for the liquid's many arrangements. Bound waters may come off as it relaxes, which leaves more than 12 outer ones, and those further ones are subtracted at water's own chemical potential. The solute's conformation isn't searched again among the waters, so it may keep an inner hydrogen bond that they would really open. A free ligand, or an ion with only water's ligands, usually has the mean of two or three independent searches. Any CCSD(T) value with outer waters is ωB97M-V's, plus what CCSD(T) changes in the reaction without them, in which each proton is for this counted as H₃O⁺ less H₂O. There is none if a species has another form among the waters.", "free_energies": "All methods share the terms for nuclear motion: a rigid rotor with B3LYP-D4's unscaled harmonic vibrations, from differences of its forces, with Grimme's free-rotor entropy for modes under about 100 cm⁻¹. Small imaginary wavenumbers, which waters' nearly free turns often give, count as real. The terms include the spin's multiplicity and the symmetry number, which for a complex and its clusters is that of its donors on the nearest ideal polyhedron, halved if it's chiral and its ligand isn't. A linear complex has the whole molecule's, if that is larger. Other forms, conformers and orbital degeneracy aren't counted. Solutes are at 1 mol/L, and water is the pure liquid.", "stand_ins": "So it searched again, with a closed-shell element standing in for the centre, for the forms and outer waters of [ZrF₆]²⁻, and for the forms and outer waters of [ZrF₇]³⁻. DFT relaxed both results with the real element, and the second was taken if it was clearly lower or a new form.", "energies": "Final energies are single points by PySCF, in the def2-TZVPD basis with density fitting, in SMD's continuum of water at 25 °C, with SMD18's radii for Br and I and at least 2 Å for each metal. Elements past Kr have def2's scalar-relativistic core potentials, and there is no other relativity, no spin–orbit coupling and no counterpoise correction. The second continuum is C-PCM, with 1.2 times the van der Waals radii (1.32 Å for H, and at least 2.4 Å for metals) and no surface tensions. The values in a vacuum are on the same structures. There most ions with two or more negative charges don't bind their last electrons, which only the basis holds in. ", "water": "With outer waters, a water molecule's chemical potential is the step from (H₂O)₁₂ to (H₂O)₁₃, by the means of about 16 searches of each. Without them, it's that of one molecule in the continuum, at 55.34 mol/L.", "properties": "Charges, spins and Wiberg's bond orders are of ωB97M-V's orbitals in SMD, in intrinsic atomic orbitals that are built on the free atoms' Hartree–Fock orbitals. The frontier levels are that calculation's too, where the lowest empty one is often a diffuse state, and the dipole is about the centre of mass.", "tests": "Of 464 species that were searched again with twice the starts, 13 came out over 14 kJ/mol lower with outer waters, which is 2.5 powers of ten in a constant, and 13 as much higher. The largest fall was 25 kJ/mol. Of 925 searches of outer waters on ions that had several, 1 ended over 25 kJ/mol above their middle one, or the lower of two. Such a stray is left out, but wouldn't be noticed in a complex with a ligand, which nearly always has only one. In 189 reactions with no outer waters, ωB97M-V/def2-QZVPPD was 2.9 kJ/mol from the main method on average (4.2% of their free energies' mean size). In 189 reactions with no outer waters, ωB97M-V by Psi4 was 0.9 kJ/mol from the main method on average (1.3% of their free energies' mean size).", "runs": "The runs below include those on rival forms, whose warnings needn't apply to the forms that are used."}, "results": [{"model": "with 12 outer waters", "equation": "[ZrF₆]²⁻ + F⁻ ⇌ [ZrF₇]³⁻", "known_error": "Against 553 binding constants that were measured, or follow from measured constants, ωB97M-V's values with 12 outer waters were 2.5 powers of ten off on average (50% of their mean size), with a mean error of +1.8. The other methods' average misses were: PBE0-D3(BJ) 3.3, r²SCAN-D4 2.9, CCSD(T) 2.5 (on 131). Between like-charged cases that differ only in the ion or the ligand, the 2741 changes were off by 67% of their measured mean size, and 92% of the 1754 of a power of ten or more had the right sign. Within one oxidation state, the 2708 changes were off by 67% of their measured mean size, and 92% of the 1736 of a power of ten or more had the right sign. The check of ωB97M-V, whose marks were 2 powers of ten, 50% and 85%, was missed. For the 270 with a ligand that we class, like this one, as binding by one donor, the mean error was +0.3, with a standard deviation of 1.9. For the 8 with this ion, the mean error was −1.1, with a standard deviation of 2.5. For the 44 with this ligand, the mean error was +0.1, with a standard deviation of 1.5. Too few have this case's charges to give an error for those.", "scatter": "Independent searches of one solute's outer waters scatter by about 6 kJ/mol, which here is a standard deviation of about 1.5 in the value.", "log₁₀ K of binding": {"ωB97M-V": -4.3, "PBE0-D3(BJ)": -6.7, "r²SCAN-D4": -4.8}, "agreement": "The 3 methods agree in sign, and span 2.4, or 56% of ωB97M-V's value. They share the structures and the model of the water, whose errors aren't in that spread."}, {"model": "with no outer waters", "equation": "[ZrF₆]²⁻ + F⁻ ⇌ [ZrF₇]³⁻", "known_error": "Against 553 binding constants that were measured, or follow from measured constants, ωB97M-V's values with no outer waters were 9.3 powers of ten off on average (185% of their mean size), with a mean error of +9.3. The other methods' average misses were: PBE0-D3(BJ) 10.0, r²SCAN-D4 10.1, LC-ωPBE-D3(BJ) 10.4, CCSD(T) 9.1 (on 188). Between like-charged cases that differ only in the ion or the ligand, the 2741 changes were off by 121% of their measured mean size, and 93% of the 1754 of a power of ten or more had the right sign. Within one oxidation state, the 2708 changes were off by 120% of their measured mean size, and 93% of the 1736 of a power of ten or more had the right sign. The check of ωB97M-V, whose marks were 2 powers of ten, 50% and 85%, was missed. For the 270 with a ligand that we class, like this one, as binding by one donor, the mean error was +6.9, with a standard deviation of 5.1. For the 8 with this ion, the mean error was +14.1, with a standard deviation of 4.7. For the 44 with this ligand, the mean error was +14.4, with a standard deviation of 3.7. Too few have this case's charges to give an error for those.", "log₁₀ K of binding": {"ωB97M-V": -2.1, "PBE0-D3(BJ)": -3.7, "r²SCAN-D4": -1.2, "LC-ωPBE-D3(BJ)": -4.3}, "agreement": "The 4 methods agree in sign, and span 3.1, or 148% of ωB97M-V's value. They share the structures and the model of the water, whose errors aren't in that spread.", "in_another_continuum": {"ωB97M-V in C-PCM": -3.9}}], "free_energy's_parts_kJ_per_mol": {"ωB97M-V energy in a vacuum": 641.6, "ωB97M-V SMD solvation": -654.2, "B3LYP-D4 nuclear motion, with spin and symmetry": 24.8, "total with no outer waters": 12.2, "ωB97M-V change to the model with outer waters": 12.2, "total with 12 outer waters": 24.4}, "species": [{"species": "[ZrF₆]²⁻", "spin": "singlet", "coordination_number": 6, "shape": "octahedral", "bonds_to_the_centre": [{"donor": "F", "B3LYP-D4_lengths_Å": [2.033, 2.033, 2.033, 2.033, 2.034, 2.034], "ωB97M-V_bond_orders": [0.58, 0.58, 0.58, 0.58, 0.58, 0.58]}], "ωB97M-V_charges_e": {"Zr": 1.86, "F, on average": -0.64}, "ωB97M-V_levels_eV": {"highest filled": -11.999, "lowest empty": 0.93}, "ωB97M-V_dipole_D": 0.01, "ωB97M-V_SMD_solvation_energy_kJ_per_mol": -809.3, "B3LYP-D4_zero_point_energy_kJ_per_mol": 25.5, "B3LYP-D4_symmetric_stretch_of_the_bonds_to_the_centre_cm⁻¹": 545, "symmetry_number": 24, "searched": {"relaxations by the learned potential": 704, "constitutions ranked by DFT": 14, "forms that DFT began to relax": 6}, "its_clusters_with_outer_waters": [{"hydrogen_bonds_given_to_the_outer_waters": 0, "hydrogen_bonds_taken_from_them": 9, "ωB97M-V_charge_on_them_e": -0.41, "B3LYP-D4_bonds_to_the_centre_Å": {"F": [2.012, 2.02, 2.021, 2.048, 2.048, 2.052]}, "ωB97M-V_chemical_potential_less_that_with_no_outer_waters_kJ_per_mol": -27.0}]}, {"species": "F⁻", "spin": "singlet", "ωB97M-V_most_negative_donor's_charge_e": -1.0, "ωB97M-V_levels_eV": {"highest filled": -10.196, "lowest empty": 3.901}, "ωB97M-V_dipole_D": 0.0, "ωB97M-V_SMD_solvation_energy_kJ_per_mol": -358.7, "B3LYP-D4_zero_point_energy_kJ_per_mol": 0.0, "symmetry_number": 1, "its_clusters_with_outer_waters": [{"hydrogen_bonds_given_to_the_outer_waters": 0, "hydrogen_bonds_taken_from_them": 5, "ωB97M-V_charge_on_them_e": -0.36, "ωB97M-V_chemical_potential_less_that_with_no_outer_waters_kJ_per_mol": -73.5}, {"hydrogen_bonds_given_to_the_outer_waters": 0, "hydrogen_bonds_taken_from_them": 4, "ωB97M-V_charge_on_them_e": -0.35, "ωB97M-V_chemical_potential_less_that_with_no_outer_waters_kJ_per_mol": -68.4}, {"hydrogen_bonds_given_to_the_outer_waters": 0, "hydrogen_bonds_taken_from_them": 4, "ωB97M-V_charge_on_them_e": -0.33, "ωB97M-V_chemical_potential_less_that_with_no_outer_waters_kJ_per_mol": -70.5}]}, {"species": "[ZrF₇]³⁻", "spin": "singlet", "coordination_number": 7, "shape": "capped octahedral", "bonds_to_the_centre": [{"donor": "F", "B3LYP-D4_lengths_Å": [2.084, 2.088, 2.091, 2.097, 2.104, 2.107, 2.108], "ωB97M-V_bond_orders": [0.52, 0.51, 0.51, 0.5, 0.49, 0.49, 0.48]}], "ωB97M-V_charges_e": {"Zr": 1.86, "F, on average": -0.7}, "ωB97M-V_levels_eV": {"highest filled": -10.691, "lowest empty": 1.088}, "ωB97M-V_dipole_D": 1.06, "ωB97M-V_SMD_solvation_energy_kJ_per_mol": -1822.2, "B3LYP-D4_zero_point_energy_kJ_per_mol": 29.9, "B3LYP-D4_symmetric_stretch_of_the_bonds_to_the_centre_cm⁻¹": 493, "symmetry_number": 3, "searched": {"relaxations by the learned potential": 880, "constitutions ranked by DFT": 11, "forms that DFT began to relax": 13}, "B3LYP-D4_harmonic_wavenumbers_cm⁻¹": "11i 38 189 214 215 233 242 248 260 295 297 326 350 363 401 407 411 493", "B3LYP-D4_atoms_Å": "Zr 0.000 0.000 0.000; F -2.104 0.083 0.053; F 1.346 0.306 -1.588; F 1.527 1.037 1.018; F -0.506 -0.331 1.998; F -0.454 1.972 -0.498; F 1.220 -1.647 0.444; F -0.651 -1.396 -1.414", "its_clusters_with_outer_waters": [{"hydrogen_bonds_given_to_the_outer_waters": 0, "hydrogen_bonds_taken_from_them": 11, "ωB97M-V_charge_on_them_e": -0.68, "B3LYP-D4_bonds_to_the_centre_Å": {"F": [2.059, 2.069, 2.091, 2.096, 2.096, 2.107, 2.121]}, "ωB97M-V_chemical_potential_less_that_with_no_outer_waters_kJ_per_mol": -85.7}], "the_first_cluster's_B3LYP-D4_atoms_Å": "Zr 0.000 0.000 0.000; F -2.060 -0.503 -0.055; F 1.074 0.787 -1.633; F 1.275 1.344 0.971; F -0.441 -0.414 1.968; F -0.998 1.826 -0.251; F 1.615 -1.260 0.446; F -0.167 -1.502 -1.413; O -1.114 -1.118 -3.898; H -0.836 -0.183 -4.032; H -0.716 -1.340 -3.024; O -3.414 -0.476 -2.410; H -2.716 -0.755 -3.046; H -2.969 -0.566 -1.538; O 3.654 -1.695 -1.329; H 3.828 -0.749 -1.527; H 2.900 -1.644 -0.705; O 3.576 -0.887 2.300; H 2.836 -1.072 1.682; H 3.856 0.011 2.032; O 3.753 1.119 -1.683; H 2.771 1.067 -1.717; H 3.933 1.395 -0.758; O -0.322 1.582 -3.821; H -1.155 1.900 -3.404; H 0.246 1.353 -3.052; O -1.285 3.342 1.977; H -1.631 2.626 2.558; H -1.151 2.879 1.121; O 3.845 1.685 1.076; H 2.852 1.637 1.072; H 4.067 2.542 1.470; O -2.645 2.227 -2.352; H -2.095 2.156 -1.540; H -3.040 1.329 -2.434; O 1.184 4.150 2.880; H 1.021 4.976 3.358; H 0.290 3.863 2.566; O -4.040 0.826 1.120; H -3.313 0.356 0.645; H -4.110 1.683 0.673; O -2.274 1.078 3.286; H -3.011 1.015 2.637; H -1.584 0.499 2.891"}], "run_times": ["a search by a learned potential (OrbMol-v2, with a cheap continuum), with single points by B3LYP-D4 in C-PCM water in PySCF, 2 runs (3 to 10 atoms): 18 to 73 s each on 8 vCPUs (AMD EPYC).", "relaxation of the likeliest forms by B3LYP-D4 in C-PCM water, in PySCF, 5 runs (3 to 8 atoms): 17 to 297 s each on 4 vCPUs (AMD EPYC).", "a search by a learned potential (OrbMol-v2, with a cheap continuum), with single points and forces by B3LYP-D4 in C-PCM water in PySCF (13 atoms): 157 s on 8 vCPUs (AMD EPYC).", "relaxation of the likeliest forms by B3LYP-D4 in C-PCM water, in PySCF, 3 runs (11 to 13 atoms): 92 to 161 s each on 8 vCPUs (AMD EPYC).", "a search by a learned potential (OrbMol-v2, with a cheap continuum and a closed-shell stand-in for the centre), with single points by B3LYP-D4 in C-PCM water in PySCF (10 atoms): 40 s on 8 vCPUs (Intel Xeon).", "a search by a learned potential (OrbMol-v2, with a cheap continuum and a closed-shell stand-in for the centre), with single points and forces by B3LYP-D4 in C-PCM water in PySCF (13 atoms): 217 s on 8 vCPUs (AMD EPYC).", "vibrations by B3LYP-D4 in C-PCM water, in PySCF, 3 runs (3 to 8 atoms): 5 to 211 s each on 4 vCPUs (AMD EPYC, Intel Xeon).", "def2-TZVPD single points in PySCF, in four functionals in SMD water, and in ωB97M-V also in C-PCM and a vacuum, 6 runs (1 to 8 atoms): 8 to 223 s each on 4 vCPUs (AMD EPYC, Intel Xeon).", "a search for forms with more bound waters by a learned potential (OrbMol-v2, with a cheap continuum), with single points by B3LYP-D4 in C-PCM water in PySCF, 2 runs (11 to 13 atoms): 28 to 31 s each on 8 vCPUs (AMD EPYC, Intel Xeon).", "a search of outer waters by a learned potential (OrbMol-v2, with a cheap continuum), 5 runs (37 to 44 atoms): 409 to 758 s each on 32 vCPUs (AMD EPYC).", "relaxation with outer waters by B3LYP-D4 in C-PCM water, in PySCF, 7 runs (37 to 44 atoms): 219 to 904 s each on 16 vCPUs (AMD EPYC, Intel Xeon).", "a search of outer waters by a learned potential (OrbMol-v2, with a cheap continuum), with a closed-shell stand-in for the centre, 2 runs (43 to 44 atoms): 582 to 978 s each on 32 vCPUs (AMD EPYC, Intel Xeon).", "vibrations with outer waters by B3LYP-D4 in C-PCM water, in PySCF, 6 runs (37 to 44 atoms): 590 to 1,748 s each on 32 vCPUs (AMD EPYC, Intel Xeon).", "def2-TZVPD single points in PySCF, in three functionals in SMD water, 2 runs (43 to 44 atoms): 609 to 656 s each on 16 vCPUs (AMD EPYC, Intel Xeon).", "single point by B3LYP-D4 in C-PCM water, in PySCF (1 atoms): 10 s on 4 vCPUs (AMD EPYC).", "def2-TZVPD single points in PySCF, in three functionals in SMD water, 3 runs (37 atoms): 510 to 528 s each on 8 vCPUs (AMD EPYC).", "a search by a learned potential (OrbMol-v2, with a cheap continuum), with single points by B3LYP-D4 in C-PCM water in PySCF (11 atoms): 33 s on 16 vCPUs (AMD EPYC).", "a search by a learned potential (OrbMol-v2, with a cheap continuum), with single points and forces by B3LYP-D4 in C-PCM water in PySCF (11 atoms): 92 s on 16 vCPUs (AMD EPYC).", "a search by a learned potential (OrbMol-v2, with a cheap continuum and a closed-shell stand-in for the centre), with single points and forces by B3LYP-D4 in C-PCM water in PySCF, 2 runs (11 atoms): 55 to 79 s each on 16 vCPUs (AMD EPYC)."]}